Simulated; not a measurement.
{"formula": "K2MoH7", "space_group": "C2/c", "property": "Bader charges", "method": {"name": "r²SCAN, with Bader's analysis of the density", "program": "our DFT code", "known_error": "In our tests on over 100 crystals, our DFT code's and VASP's mean charges of an element differed by 0.01 e in the median, and by about 0.3 e at most, in perchlorates, where our DFT code's match a calculation with all the electrons."}, "notes": ["Sites are numbered by element in the order of the structure's list, and are given only where an element's atoms differ by 0.05 e or more.", "A Bader charge is not an oxidation state: in a salt it's usually smaller, and in an alloy it also counts how the atoms share the space.", "Our own script averages the atoms' charges, and gives any maximum of the density on a bond between two like atoms of a non-metal or metalloid to those atoms.", "The remaining notes are on the crystal's structure and ground state.", "r²SCAN can choose the wrong magnetic order, or give one to a crystal that really has none."], "caution": "The crystal's structure or ground state is in some doubt; see the notes after the results.", "values": {"mean_charges_e": {"K": 0.81, "Mo": 1.42, "H": -0.43}, "charges_of_unlike_sites_e": {"H1": -0.46, "H2": -0.36, "H3": -0.48, "H4": -0.46}, "mean_basin_volumes_Å3": {"K": 19.4, "Mo": 12.8, "H": 8.3}}, "structure": {"cell": {"a": 12.434, "b": 6.228, "c": 6.661, "beta": 121.55}, "sites": [["K", "8f", 0.1699, 0.022, 0.1459], ["Mo", "4e", 0, 0.4844, 0.25], ["H", "4e", 0, 0.2005, 0.25], ["H", "8f", 0.0614, 0.4004, 0.0513], ["H", "8f", 0.1027, 0.2967, 0.8012], ["H", "8f", 0.1537, 0.3807, 0.4282]], "relaxed_in": "r²SCAN", "starting_structure": "a calculated one from the Alexandria database"}, "ground_state": {"method": "r²SCAN", "program": "our DFT code", "energy_above_hull_meV_per_atom": 4, "magnetic_order": "ferromagnetic", "kind_of_order_is_decided_in_this_method": false}, "notes_on_the_results": {"notes": ["The remaining notes are on the crystal's structure and ground state.", "The magnetic order is undecided, since the lowest states are too close to rank with confidence.", "Without a U, the gap in r²SCAN of a compound with moments on an open d shell can be several times too narrow."]}, "run_times": {"this_property": ["Our DFT code, r²SCAN single point with Bader charges (20 atoms, 6×6×6 k-mesh, spin-polarised): 22 s on 16 vCPUs (AMD EPYC)."]}}